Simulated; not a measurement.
{"formula": "La2IBr5", "space_group": "Pm", "property": "band gap", "method": {"name": "HSE06, without phonons or spin–orbit coupling, but for the values that name the coupling", "program": "dft"}, "notes": ["The change that spin–orbit coupling makes to the gap is from HSE06 made self-consistent with it."], "structure": {"cell": {"a": 7.907, "b": 4.53, "c": 8.144, "beta": 117.8}, "sites": [["La", "1a", 0, 0, 0], ["La", "1b", 0.3386, 0.5, 0.6675], ["I", "1a", 0.4027, 0, 0.4077], ["Br", "1a", 0.0589, 0, 0.63], ["Br", "1a", 0.5784, 0, 0.9418], ["Br", "1b", 0.2743, 0.5, 0.0156], ["Br", "1b", 0.7682, 0.5, 0.7352], ["Br", "1b", 0.9709, 0.5, 0.2485]], "relaxed_in": "r²SCAN+rVV10", "starting_structure": "a calculated one from the Open Quantum Materials Database"}, "values": {"band_gap_eV": 4.17, "gap_type": "direct", "valence_top_at": "Γ", "conduction_bottom_at": "Γ", "least_direct_gap_eV": 4.17, "band_gap_with_spin_orbit_eV": 3.95, "least_direct_gap_with_spin_orbit_eV": 3.95}, "ground_state": {"method": "r²SCAN+rVV10", "program": "dft", "energy_above_hull_meV_per_atom": 8, "band_gap_eV": 3.26, "band_gap_with_spin_orbit_eV": 3.04, "magnetic_order": "none"}, "notes_on_the_results": {"on_the_method": {"known_error": "In our tests on ten ionic halides to which it gave 4 to 6 eV, HSE06 was 1.1 to 2.6 eV narrower than the measured band gap."}}, "run_times": {"this_property": ["HSE06 single point with band energies, 2 runs (8 atoms): 13 s (16 k-points, bands at 1 k-point) and 15 s (24 k-points, bands at 5 k-points) on 16 vCPUs (AMD EPYC).", "HSE06+SOC single point with band energies (8 atoms, 16 k-points, bands at 1 k-point): 54 s on 16 vCPUs (AMD EPYC).", "Together these used 22 vCPU-minutes."]}}